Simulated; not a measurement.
{"formula": "Ag5CuF8", "space_group": "I-4", "property": "magnetic ordering temperature, exchange couplings and magnons", "method": {"name": "r²SCAN+U (U = 3 eV on Cu) fit to collinear orders' energies, with a classical Monte Carlo", "program": "The DFT code and UppASD 6.0.2", "known_error": "Our tests had too few crystals with such spins to give its error."}, "notes": ["These values belong to the calculated collinear order, which may well not be the real one, and another order would have others.", "The couplings are from the energies of collinear orders, with the relaxed crystal held. 13 runs were made, in cells of up to 28 atoms. The k-meshes have 54 to 108 points.", "The Curie–Weiss temperature is much rougher than an ordering temperature, and can have the wrong sign where couplings compete.", "With the same couplings, quantum spins S would have mean-field and Curie–Weiss temperatures (S + 1)/S times as large as these classical ones.", "With a U the couplings and magnons may still be too strong. Classical spins order too low, which can hide that in the temperature.", "An element's sites are numbered as they come in the structure.", "The remaining notes are on the crystal's structure and ground state.", "r²SCAN+U can choose the wrong magnetic order, or give one to a crystal that really has none.", "Where Cu is beyond divalent, the gap and the moments can be false: r²SCAN with a U gave both to LaCuO₃, whose films are paramagnetic metals (Wang et al., arXiv:2504.07369, 2025)."], "caution": "The crystal's structure or ground state is in some doubt; see the notes after the results.", "structure": {"cell": {"a": 6.764, "c": 7.993}, "sites": [["Ag", "2a", 0, 0, 0], ["Ag", "8g", 0.0816, 0.2416, 0.6215], ["Cu", "2c", 0, 0.5, 0.25], ["F", "8g", 0.0502, 0.2249, 0.2853], ["F", "8g", 0.066, 0.3064, 0.9512]], "relaxed_in": "r²SCAN+U (U = 3 eV on Cu)", "starting_structure": "a calculated one from the Alexandria database"}, "values": {"curie_temperature_K": null}, "ground_state": {"method": "r²SCAN+U", "program": "dft", "energy_above_hull_meV_per_atom": 15, "magnetic_order": "ferromagnetic", "kind_of_order_is_decided_in_this_method": false}, "notes_on_the_results": {"notes": ["Without a U, this fit gave KCuF₃ five times its measured temperature, so with spins on Cu none of the figures below is given as a value.", "They are fitted to E = −Σ J e·e over pairs of unit vectors, so a positive J favours parallel spins. There are 6 couplings, out to 6.9 Å, which take in those of longer bonds. Of the couplings, 2 are too small to tell from none, and taken as none. The fit misses the energies by 0.03 meV per spin, where those energies span 1.8 meV per spin. So large a misfit could hide weak couplings that matter, so the results are rough. The spins are Ag1 1.0 and Cu 1.0 μB, by the orders' net moments. Divalent silver is like divalent copper, for which KCuF₃ came out over four times too warm, and it has hardly been tested here.", "The chief couplings in meV, each with the first atom's number of such neighbours: Ag1–Cu +0.08 (4 at 3.93 Å), +0.09 (4 at 6.88 Å); Ag1–Ag1 −0.10 (8 at 6.23 Å), +0.77 (4 at 6.76 Å).", "All of one atom's couplings add up to: Ag1 +3.00, Cu +0.70 meV.", "Cooled in UppASD, the model ends in a spiral or canted state, 0.11 meV per spin below this order. That gain is 10.9% of the cooled state's energy. In that state the Ag1–Ag1 pairs at 6.23 Å that are parallel in this order have a mean cosine of −0.59, and the Ag1–Cu pairs at 6.88 Å that are parallel in this order have a mean cosine of +0.45.", "In a classical Monte Carlo (UppASD) the cooled state orders at 10 K, against 15 K in mean field. That state isn't the collinear order that was calculated. The Curie–Weiss temperature is +7.1 K.", "The remaining notes are on the crystal's structure and ground state.", "The magnetic order is undecided, since the lowest states are too close to rank with confidence.", "The gap depends on the order: in r²SCAN+U and on the same k-points, another state, with opposed spins and no net moment, has a gap that is 0.12 eV wider.", "The crystal has moments on Ag, which has no U, and in our tests on such compounds the gap in r²SCAN+U was typically a third of HSE06's."]}, "run_times": {"this_property": ["r²SCAN+U single point, 2 runs (14 atoms, 108 k-points, spin-polarised): 30 to 37 s each on 4 vCPUs (AMD EPYC).", "r²SCAN+U single point, 11 runs (28 atoms, spin-polarised): from 24 s (54 k-points) to 66 s (60 k-points) on 16 vCPUs (AMD EPYC), summing to 7.6 min.", "UppASD, classical Heisenberg Monte Carlo temperature scan with the model's ground state (2 spins and 14 couplings per cell, supercells of some thousands of spins): 31 s on 16 vCPUs (AMD EPYC).", "Together these used 2.2 vCPU-hours."]}}